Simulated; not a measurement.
{"formula": "La3NbO7", "space_group": "C222_1", "property": "electric field gradients and quadrupole couplings", "method": {"name": "r²SCAN", "program": "dft", "known_error": "In our tests on 74 crystals, 83 quadrupole couplings of various elements lay typically 10% from the measured ones, and within 25% four times in five, though small ones can be far off."}, "notes": ["The gradients are for atoms at rest. Vzz is the tensor's principal value of largest size. A coupling is the size of eQVzz/h, for the isotope's tabulated quadrupole moment Q (Stone, IAEA, INDC(NDS)-0833, 2021). A site's number counts its element's sites in the structure's order.", "The remaining notes are on the crystal's structure and ground state.", "In a wide-gap oxide of Ti, V, Nb, Ta, Mo or W, the gap in r²SCAN is typically 0 to 15% below the measured edge of absorption, by our tests."], "caution": "Some of these results are doubtful; see the notes after them.", "values": {"sites": {"La1": {"Vzz_1e21_V_per_m2": -19.7, "asymmetry": 0.89, "isotope": "139La", "quadrupole_coupling_size_MHz": 98.1, "highest_NQR_line_MHz": 19.2}, "La2": {"Vzz_1e21_V_per_m2": 14.7, "asymmetry": 0.93, "isotope": "139La", "quadrupole_coupling_size_MHz": 73.1, "highest_NQR_line_MHz": 14.2}, "Nb": {"Vzz_1e21_V_per_m2": 9.99, "asymmetry": 0.42, "Vzz_axis": "at 74° to its shortest bond (to O)", "isotope": "93Nb", "quadrupole_coupling_size_MHz": 77.3, "highest_NQR_line_MHz": 12.7}, "O1": {"Vzz_1e21_V_per_m2": -0.83, "asymmetry": 0.87, "isotope": "17O", "quadrupole_coupling_size_MHz": 0.511, "highest_NQR_line_MHz": 0.138}, "O2": {"Vzz_1e21_V_per_m2": -1.74, "asymmetry": 0.43, "isotope": "17O", "quadrupole_coupling_size_MHz": 1.08, "highest_NQR_line_MHz": 0.312}, "O3": {"Vzz_1e21_V_per_m2": 1.9, "asymmetry": 0.86, "isotope": "17O", "quadrupole_coupling_size_MHz": 1.18, "highest_NQR_line_MHz": 0.318}, "O4": {"Vzz_1e21_V_per_m2": 1.45, "asymmetry": 0.98, "isotope": "17O", "quadrupole_coupling_size_MHz": 0.897, "highest_NQR_line_MHz": 0.238}, "O5": {"Vzz_1e21_V_per_m2": 0.93, "asymmetry": 0.73, "isotope": "17O", "quadrupole_coupling_size_MHz": 0.573, "highest_NQR_line_MHz": 0.159}}}, "structure": {"cell": {"a": 7.774, "b": 11.052, "c": 7.824}, "sites": [["La", "4a", 0.0198, 0, 0], ["La", "8c", 0.2339, 0.2672, 0.7556], ["Nb", "4a", 0.5009, 0, 0], ["O", "4b", 0, 0.1285, 0.25], ["O", "4b", 0, 0.552, 0.25], ["O", "4b", 0, 0.8655, 0.25], ["O", "8c", 0.1779, 0.3772, 0.0333], ["O", "8c", 0.1963, 0.38, 0.478]], "relaxed_in": "r²SCAN", "starting_structure": "a calculated one from the Alexandria database"}, "ground_state": {"method": "r²SCAN", "program": "dft", "energy_above_hull_meV_per_atom": 8, "magnetic_order": "none"}, "notes_on_the_results": {"notes": ["By Löwdin's projections, Nb's d orbitals hold 3.02 electrons, and dxy + dx²−y² − (dxz + dyz)/2 − dz² is +0.07, with z along the axis of Vzz. These counts move charge from anions to cations, so they compare only between sites with like neighbours, and to about 0.03 electron. A positive imbalance makes Vzz more positive, but uneven p orbitals, which aren't counted, often outweigh it.", "Where the asymmetry is near 1, Vzz's sign and axis say little.", "The remaining notes are on the crystal's structure and ground state.", "The crystal lies 8 meV per atom above another structure of this formula, a measured one (COD 1001651) in space group Pnma."]}, "run_times": {"this_property": ["r²SCAN single point with electric field gradients (22 atoms, 128 k-points): 28 s on 4 vCPUs (AMD EPYC).", "r²SCAN single point (22 atoms, 128 k-points): 40 s on 4 vCPUs (AMD EPYC).", "Together these used 4.5 vCPU-minutes."]}}